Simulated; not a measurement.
{"formula": "LaV3O9", "space_group": "P2_1/m", "property": "point defect", "of": {"defect": "O vacancy", "site": ["O", "2e", 0.0654, 0.25, 0.3532]}, "method": {"name": "r²SCAN supercell at one k-point, searched from several starting structures in PBEsol, corrected for its size, and set against HSE06's band edges", "program": "VASP 6.6.1, with our DFT code for the band edges and the permittivity, and pydefect 0.10.1 for the correction", "known_error": "Seven anion vacancies' levels were 0.6 eV from measured ones on average; formation energies were 0.5 eV off for Schottky and Frenkel pairs, nearly all in halides, and a like calculation of neutral oxygen vacancies was 0.8 eV off."}, "notes": ["The remaining notes are on the crystal's structure and ground state.", "In our tests on thirteen oxides of pentavalent V, the gap in r²SCAN was from 13% narrower than the measured one to 30% wider, and more often wider."], "caution": "Some of these results are doubtful; see the notes after them.", "structure": {"cell": {"a": 4.974, "b": 9.489, "c": 7.44, "beta": 100.25}, "sites": [["La", "2e", 0.0784, 0.25, 0.0009], ["V", "2e", 0.7358, 0.25, 0.3487], ["V", "4f", 0.4441, 0.5725, 0.3011], ["O", "2e", 0.0654, 0.25, 0.3532], ["O", "2e", 0.6141, 0.25, 0.125], ["O", "2e", 0.7165, 0.25, 0.723], ["O", "4f", 0.2227, 0.0089, 0.1442], ["O", "4f", 0.2817, 0.1096, 0.7815], ["O", "4f", 0.3883, 0.5926, 0.5598]], "relaxed_in": "r²SCAN", "starting_structure": "a calculated one from the Materials Project"}, "values": {"host_band_gap_eV": 4.2, "stable_charges": [2, 1, 0], "further_charges_may_be_stable": true, "transition_levels": [{"charges": "+2/+1", "above_valence_band_eV": 2.49, "below_conduction_band_eV": 1.72}, {"charges": "+1/0", "above_valence_band_eV": 3.56, "below_conduction_band_eV": 0.64}], "formation_energy_with_fermi_level_at_valence_band_top_eV": {"+2": -3.31, "+1": -0.82, "0": 2.75}, "formation_energy_with_fermi_level_in_mid_gap_eV": 0.9, "growth_for_these_energies": {"favours_the_defect": "most", "chemical_potentials_from_elements_at_0_K_eV": {"O": -1.38}, "in_equilibrium_with": ["the phases into which the crystal would decompose, in its place", "solid LaVO₄ from the Materials Project", "solid V₆O₁₃ from the Materials Project"]}, "opposite_growth": {"chemical_potentials_from_elements_at_0_K_eV": {"O": -1.1}, "in_equilibrium_with": ["the phases into which the crystal would decompose, in its place", "O₂ gas at 1000 K and 1 bar"], "adds_to_formation_energy_eV": 0.28}, "unpaired_electrons": {"+2": 0, "+1": 1, "0": 2}, "capture_of_a_carrier": {"charge_before": 1, "captures": "hole", "zero_phonon_line_eV": 2.49, "relaxation_energy_eV": 1.06, "mean_phonon_energy_meV": 65, "huang_rhys_factor": 16.5, "classical_barrier_to_nonradiative_capture_eV": 0.48, "emission_peak_if_radiative_eV": 1.42, "emission_width_at_300_K_eV": 0.67}}, "ground_state": {"method": "r²SCAN", "program": "our DFT code", "energy_above_hull_meV_per_atom": 14, "magnetic_order": "none"}, "notes_on_the_results": {"notes": ["Charges from +2 to −2 were calculated, in a supercell of 78 atoms whose images lie 9.5 Å apart. There, at one mean-value k-point, away from Γ, VASP relaxed 13 defect structures with PBEsol, and then, with r²SCAN, the best at each charge that the defect held. A relaxation stops, often at its first step in the second functional, once it is predicted to gain under 4 meV more in the first or 8 meV in the second, and that gain is counted. One that runs out of steps may have up to 50 meV left. The size correction (after Kumagai and Oba) uses a static permittivity of 10 to 20 by axis. Of three sites it is on the one that is lowest at a charge of +2, by 0.52 and 1.39 eV in PBEsol. Its other charges were started only there, and on another site its levels may differ. Of the six sites that O has, only three were calculated.", "Aligned by the mean electrostatic potential, HSE06's valence-band top lies 0.69 eV below r²SCAN's, and its conduction-band bottom 0.62 eV above r²SCAN's, whose gap is 2.89 eV with the supercell's settings. Unless it is said below, a deep level stays put while those edges move, so its depth changes by that edge's shift.", "At a charge of +2, one O atom nearby moves 2.5 Å, into the empty site (so that the vacancy is then on that atom's site), and then has 1 V at 1.63 Å. At a charge of +1, with one unpaired electron and 74% of the atoms' spin on one V, one O atom nearby moves 2.5 Å, into the empty site (so that the vacancy is then on that atom's site), and then has 1 V at 1.64 Å. At a charge of 0, with two unpaired electrons and 61% of the atoms' spin on one V, one O atom nearby moves 2.3 Å, into the empty site (so that the vacancy is then on that atom's site), and then has 1 V at 1.68 Å and 1 La at 2.45 Å.", "These energies put the crystal 14 meV per atom above its competing phases of other formulas, which is within the functional's error, so it is taken as level with them, which narrows the chemical potentials' range or fixes them.", "At a charge of +1 the defect can capture a hole from the valence-band top, which frees 2.49 eV. The atoms then move, by 3.0 amu^½ Å in mass-weighted distance, and give 1.06 eV to phonons, so the emission peaks at 1.42 eV. Of that relaxation, 0.33 eV is the correction for the cell's size, mostly for the ions' polarisation beyond it. The motion and its forces are only those within the cell. By the forces that set off that motion, the phonons' mean energy is 65 meV, and so the Huang–Rhys factor is 16. That makes the band 0.62 eV wide at half its height in the cold, and 0.67 eV at 300 K. The two states' parabolas cross 0.48 eV up, which is the classical barrier to capture without light. Any error in HSE06's gap passes into these energies. Stiff modes rule the phonons' mean energy, so the Huang–Rhys factor is a lower bound. The hole is taken from its band's edge, though by this method it first traps itself in this crystal, by 0.57 eV, which would lower the zero-phonon line by as much. In our tests in GaN, this method's emission peaks were 0.15 to 0.9 eV too low.", "A separate search, for the crystal's neutral vacancies, which our DFT code relaxed from a learned potential's guesses, found this defect lower, with a formation energy at the valence-band top of 1.84 eV at a charge of 0, though perhaps on another site. So a stable charge or a level may be missing or wrong here.", "O₂ is taken as no richer than at 1000 K and 1 bar, and all else is at 0 K. With the Fermi level less than 1.65 eV above the valence-band top its energy is below zero, so it would form until it had pushed the Fermi level back.", "Each charge's spin was chosen in PBEsol, at a k-point that splits degenerate levels, so a higher one may be the true one. At a charge of +2, +1 and 0 the vacancy has moved from the site that is named to a neighbouring one, which may be of another kind. Only the nearest neighbours are listed, so longer bonds may be left out. In such a compound of V, HSE06's gap may be too wide as well as too narrow, and the levels' depths err with it. The edges' error also passes into the formation energies of charged states, and of those with a shallow or localised carrier."]}, "run_times": {"this_property": ["Our DFT code, r²SCAN single point (26 atoms, 24 k-points): 10 s on 4 vCPUs (AMD EPYC).", "Our DFT code, HSE06 single point with band energies (26 atoms, 24 k-points, bands at 3 k-points): 2.2 min on 16 vCPUs (AMD EPYC).", "Our DFT code, r²SCAN single point with band energies (26 atoms, 63 k-points, bands at 4 k-points): 9 s on 16 vCPUs (AMD EPYC).", "Our DFT code, r²SCAN DFPT Γ-point phonons, permittivity and Born charges with their ground state (26 atoms, 48 k-points, further k-points of its own for the field's response): 98 s on 16 vCPUs (AMD EPYC).", "pydefect, finite-size charge corrections, 15 runs: 2 to 3 s each on 4 vCPUs (AMD EPYC), summing to 38 s.", "Its runs, timed or not, include those on the perfect crystal, and any on an element, but not those behind its hull of competing phases."]}}